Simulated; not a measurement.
{"formula": "LiEu4B3N6", "space_group": "Im-3m", "property": "Bader charges", "method": {"name": "r²SCAN, with Bader's analysis of the density", "program": "our DFT code", "known_error": "In our tests on over 100 crystals, our DFT code's and VASP's mean charges of an element differed by 0.01 e in the median, and by about 0.3 e at most, in perchlorates, where our DFT code's match a calculation with all the electrons."}, "notes": ["A Bader charge is not an oxidation state: in a salt it's usually smaller, and in an alloy it also counts how the atoms share the space.", "Our own script averages the atoms' charges, and gives any maximum of the density on a bond between two like atoms of a non-metal or metalloid to those atoms.", "Electrons between the atoms, as in an electride, count as an atom's unless the density has a maximum there.", "The remaining notes are on the crystal's structure and ground state.", "r²SCAN can make the volume of a compound of divalent Eu 5% too small.", "r²SCAN can choose the wrong magnetic order in a metal."], "caution": "The crystal's structure or ground state is in some doubt; see the notes after the results.", "values": {"mean_charges_e": {"Li": 0.91, "Eu": 1.51, "B": 2.06, "N": -2.19}, "mean_basin_volumes_Å3": {"Li": 3.3, "Eu": 18.4, "B": 3.6, "N": 18.1}}, "structure": {"cell": {"a": 7.323}, "sites": [["Li", "2a", 0, 0, 0], ["Eu", "8c", 0.25, 0.25, 0.25], ["B", "6b", 0, 0.5, 0.5], ["N", "12e", 0.3163, 0, 0]], "relaxed_in": "r²SCAN", "starting_structure": "a measured one from the Crystallography Open Database"}, "ground_state": {"method": "r²SCAN", "program": "our DFT code", "energy_above_hull_meV_per_atom": 0, "magnetic_order": "ferromagnetic"}, "notes_on_the_results": {"notes": ["The remaining notes are on the crystal's structure and ground state.", "r²SCAN puts europium's filled 4f states too high, which often closes a gap, and then makes its magnetic order unreliable. In that functional the crystal's electrons nearly fill whole bands, so the real one may well be a semiconductor."]}, "run_times": {"this_property": ["Our DFT code, r²SCAN single point with Bader charges (14 atoms, 8×8×8 k-mesh, spin-polarised): 64 s on 4 vCPUs (AMD EPYC)."]}}